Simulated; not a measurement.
{"formula": "ZrNi5", "space_group": "F-43m", "property": "sound speeds, the Debye temperature, and rough estimates of the thermal conductivity", "method": {"name": "Christoffel's equation for sound, starting from the crystal as relaxed in LAK", "program": "VASP 6.6.1", "run_in": "LAK", "by_quantity": ["Debye temperature, longitudinal speed of sound, transverse speed of sound: LAK, from the elastic constants"], "in_general": "The elastic constants, from strained cells in the ground state's own method, give the speeds and the Debye temperature. Cahill's model gives the conductivity of a glass, and Slack's formula a rough one for the crystal, with no scattering calculated and the anharmonicity guessed from Poisson's ratio. In our test on 51 measured crystals, with r²SCAN's elastic constants, Slack's was typically off by a factor of 2.6, either way. The ground state's own program gives the stresses. Our own scripts fit the elastic constants to them, and apply the published formulas."}, "structure": {"cell": {"a": 6.779}, "sites": [["Zr", "4a", 0, 0, 0], ["Ni", "4c", 0.25, 0.25, 0.25], ["Ni", "16e", 0.6231, 0.6231, 0.6231]], "relaxed_in": "LAK", "starting_structure": "a calculated one from the Materials Project"}, "values": {"longitudinal_sound_speed_of_a_polycrystal_in_km/s": 6.01, "shear_sound_speed_of_a_polycrystal_in_km/s": 3.37, "Debye_mean_of_the_sound_speeds_in_km/s": 3.74, "highest_sound_speed_in_any_direction_in_km/s": 6.12, "lowest_sound_speed_in_any_direction_in_km/s": 3.16, "acoustic_impedance_of_a_polycrystal_in_MRayl": 49.3, "Debye_temperature_from_the_elastic_constants_in_K": 474, "least_lattice_thermal_conductivity_at_300_K_by_Cahill's_model_in_W/(m_K)": 1.1, "lattice_thermal_conductivity_at_300_K_by_Slack's_formula_in_W/(m_K)": null}, "notes_on_the_results": {"notes": ["Sound, from the elastic constants by VASP's LAK: in a polycrystal 6.01 km/s lengthwise and 3.37 in shear, from a bulk modulus of 172 GPa, a shear modulus of 93.0 GPa and a density of 8.20 g/cm³. Its acoustic impedance is 49.3 MRayl.", "The three waves' speeds in km/s are 5.86, 3.51 and 3.51 along a. Over all directions they range from 3.16 to 6.12.", "Debye temperature: 474 K, from a mean speed of 3.74 km/s, which is over the single crystal's directions and weights the slowest waves most.", "Cahill's model gives 1.10 W/(m K) at 300 K for the conductivity that its lattice would have as a glass, which is roughly the least that it could have.", "In LAK it is a metal, whose electrons carry and scatter heat, so Slack's estimate is left out."]}, "run_times": {"this_calculation": ["The learned potential PET-OMat, finite-difference Hessian to precondition DFT's relaxation, 3 runs (6 atoms): 9 to 10 s each on 4 vCPUs (Intel Xeon), summing to 28 s.", "VASP, LAK relaxation in a fixed cell for the elastic constants, 2 runs (6 atoms, 14×14×14 k-mesh, spin-polarised, 6 steps): 49 to 69 min each on 32 vCPUs (AMD EPYC).", "VASP, LAK relaxation in a fixed cell for the elastic constants (6 atoms, 14×14×14 k-mesh, spin-polarised, 5 steps): 17 min on 16 vCPUs (AMD EPYC).", "Together these used 68 vCPU-hours."]}}